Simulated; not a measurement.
{"molecule": "Ga(NEt2)3", "what": "The cross section and rate for the ionisation of tris(diethylamido)gallium by electrons, with its polarisability, in the gas", "formula": "C12H30GaN3", "ligands": {"NEt2": "diethylamido"}, "about": "Each species is calculated as one molecule in vacuum, in its lowest form found. Molecules are chosen to fill series, and some have never been made.", "series": ["The ions of M(NEt2)3, in the gas", "The ions of GaX3, in the gas", "The ions of GaH₃₋ₙ(NEt2)ₙ, in the gas", "The ions of GaMe₃₋ₙ(NEt2)ₙ, in the gas", "The ions of GaCl₃₋ₙ(NEt2)ₙ, in the gas", "The ions of Ga(NEt2)ₙ, in the gas"], "method": {"structure": "The lowest form found of the neutral, a singlet, from starts that the learned potential OrbMol-v2 proposed. It was relaxed in ωB97X-D3(BJ), in PySCF.", "cross_section": "The binary-encounter-Bethe (BEB) model of Kim and Rudd (Phys. Rev. A 50, 3954), a formula with no fitted constant, on the binding and kinetic energies of Hartree–Fock orbitals from PySCF 2.15.1. Those are in def2-TZVP. The level with the largest share (91%) of the orbital that ωB97X-D3(BJ)'s ion lacks is moved to ωB97M-V's vertical ionisation energy, as is any that lies above that, and the others keep Hartree–Fock's energies, which are often too deep. The rates depend strongly on those levels, so they're rougher than the peak. It's the total over all the ions that a collision gives, but leaves out excitation followed by autoionisation. Orbitals of like energies are listed together. Atoms beyond Ne have that basis uncontracted, and SBKJC core potentials, after Huo and Kim (Chem. Phys. Lett. 319, 576). Ionisation from those cores is left out.", "on_G₀W₀'s_levels": "The same sum, on ωB97X-D3(BJ)'s orbitals in that basis, with their binding energies from PySCF's G₀W₀ (density-fitted, by analytic continuation), and with no level moved. Each estimates a band of the photoelectron spectrum, without spin–orbit coupling, though beyond about 20 eV a real band often breaks up into satellites. Levels that DFT puts deeper than 40 eV only keep DFT's energies, and are marked so. A level's make-up is Löwdin's, in the free atoms' orbitals.", "dipole_and_polarisability": "ωB97M-V without its VV10 term, in PySCF, with all electrons in x2c-TZVPPall and diffuse functions. The polarisability is the electronic part alone, from the dipole in small static fields."}, "checks_against_measurements": ["On 13 measured peak cross sections of main-group molecules (etchants, CO2 and halides of Si, Ga, Ge and Sn), BEB on Hartree–Fock's levels is off by a mean of 1.54 Å² (20.6%), and it misses the limits that were set beforehand (20% in values, 50% in their differences, and 85% of those with the right sign). Its mean signed error is -9.8%, and its largest is 3.71 Å². Its differences between related molecules are 38% off, and 10 of the 11 that are clearly not zero have the right sign. On those 13, BEB on G₀W₀'s levels is off by 22.7%, and misses the limits too. On 7 more (alcohols, oxides of nitrogen and C2H2), which are too few to judge, the two are off by 12.5% and 20.6%, or 16.1% and 19.5% with a rough value for SiMe4.", "The rates, and the cross sections away from the peak, aren't checked.", "On 240 measured photoelectron bands up to 20 eV, of 50 small closed-shell molecules with no metal (matched in order), G₀W₀ is off by a mean of 0.24 eV (1.6%) and at most 1.0 eV, which passes the limit of 3% that was set beforehand. On 58 measured first bands of closed shells, many with heavy atoms, G₀W₀ is off by a mean of 0.15 eV (1.3%) and at most 0.5 eV, which passes the limit of 3% that was set beforehand. Radicals' aren't checked.", "On 16 measured polarisabilities (of hydrides, halides, three metallocenes and OsO4), ωB97M-V is off by a mean of 0.31 Å³ (3.6%), which passes the limit of 6% that was set beforehand, as do its trends. It had no case like this one, so this counts as unchecked."], "vertical_ionisation_energy_eV": {"ωB97M-V": 7.42, "PBE0-D3(BJ)": 6.96, "r²SCAN-D4": 6.67, "B2GP-PLYP-D3(BJ)": 7.39}, "Hartree–Fock_orbitals_[binding_eV,kinetic_eV,electrons]": [[8.8, 47.1, 2, "moved to the ionisation energy"], [9.1, 46.3, 2], [9.5, 40.2, 2], [11.7, 43.9, 4], [12.7, 33.0, 6], [13.1, 31.5, 4], [13.4, 33.1, 4], [13.8, 30.5, 6], [14.2, 31.9, 6], [14.6, 30.6, 6], [15.2, 30.6, 4], [15.5, 29.5, 2], [16.1, 26.7, 2], [16.5, 27.7, 4], [16.9, 29.8, 6], [17.3, 26.3, 4], [17.9, 27.7, 2], [21.0, 39.2, 4], [21.6, 35.8, 2], [22.9, 35.9, 6], [25.8, 42.0, 6], [27.7, 37.1, 6], [30.8, 252.8, 4], [31.1, 279.9, 2], [31.3, 349.9, 4], [32.4, 133.2, 4], [32.6, 110.4, 2], [122.4, 166.7, 6], [178.3, 88.5, 2], [305.5, 435.9, 24], [422.2, 601.9, 6]], "BEB_cross_section_Å²": {"8 eV": 0.117, "10 eV": 0.73, "12 eV": 1.69, "15 eV": 4.71, "20 eV": 13.3, "30 eV": 26.6, "50 eV": 38.2, "70 eV": 40.9, "100 eV": 40.1, "200 eV": 32.2, "500 eV": 19.2, "1000 eV": 11.7}, "its_peak": {"eV": 77, "Å²": 41.0}, "BEB_rate_coefficient_for_Maxwellian_electrons_m³_per_s": {"kT = 2 eV": {"value": 1.1e-15, "with_the_methods'_highest_and_lowest_ionisation_energies": [1.1e-15, 1.5e-15]}, "kT = 3 eV": {"value": 7.8e-15, "with_the_methods'_highest_and_lowest_ionisation_energies": [7.8e-15, 9e-15]}, "kT = 5 eV": {"value": 5e-14, "with_the_methods'_highest_and_lowest_ionisation_energies": [5e-14, 5.3e-14]}, "kT = 10 eV": {"value": 2.7e-13, "with_the_methods'_highest_and_lowest_ionisation_energies": [2.7e-13, 2.7e-13]}}, "on_G₀W₀'s_levels": {"G₀W₀_levels_[binding_eV,kinetic_eV,electrons,make-up]": [[7.6, 49.8, 2, "75% N 2p"], [7.9, 48.8, 2, "74% N 2p"], [8.4, 40.5, 2, "60% N 2p"], [10.7, 46.4, 4, "40% N 2p, 28% C 2p"], [11.9, 33.4, 6, "52% C 2p, 40% H 1s"], [12.4, 33.1, 6, "53% C 2p, 34% H 1s"], [12.7, 31.6, 4, "58% C 2p, 34% H 1s"], [13.0, 32.2, 6, "61% C 2p, 31% H 1s"], [13.3, 32.9, 4, "58% C 2p, 28% H 1s"], [13.6, 31.3, 6, "60% C 2p, 27% H 1s"], [14.0, 32.0, 4, "61% C 2p, 24% H 1s"], [14.4, 30.5, 2, "53% C 2p, 25% H 1s"], [15.0, 27.8, 4, "63% C 2p, 26% H 1s"], [15.4, 30.1, 4, "59% C 2p, 22% H 1s"], [15.6, 30.7, 4, "56% C 2p, 20% N 2p"], [15.9, 27.0, 4, "57% C 2p, 23% H 1s"], [16.4, 29.4, 2, "48% C 2p, 21% H 1s"], [18.7, 42.8, 4, "30% C 2p, 30% H 1s"], [19.2, 38.3, 2, "25% H 1s, 24% C 2p"], [20.3, 37.4, 6, "36% C 2s, 32% H 1s"], [22.5, 53.1, 6, "40% C 2s, 27% H 1s"], [24.1, 67.9, 6, "52% C 2s, 23% H 1s"], [25.1, 293.5, 4, "82% Ga 3d"], [25.2, 326.7, 6, "92% Ga 3d"], [27.2, 55.8, 6, "39% N 2s, 28% C 2s"], [104.5, 165.5, 6, "100% Ga 3p", "DFT's"], [155.4, 87.8, 2, "99% Ga 3s", "DFT's"], [279.6, 435.5, 24, "99% C 1s", "DFT's"], [391.3, 601.4, 6, "100% N 1s", "DFT's"]], "BEB_cross_section_Å²": {"8 eV": 0.0952, "10 eV": 1.12, "12 eV": 2.41, "15 eV": 7.04, "20 eV": 17.4, "30 eV": 32.3, "50 eV": 44.4, "70 eV": 46.8, "100 eV": 45.5, "200 eV": 36.2, "500 eV": 21.4, "1000 eV": 13.1}, "its_peak": {"eV": 74, "Å²": 46.9}, "BEB_rate_coefficient_for_Maxwellian_electrons_m³_per_s": {"kT = 2 eV": 1.6e-15, "kT = 3 eV": 1.1e-14, "kT = 5 eV": 6.5e-14, "kT = 10 eV": 3.3e-13}, "agreement": "Its first level, at 7.60 eV, is 2% above ωB97M-V's vertical ionisation energy. Its peak is 14% above that on Hartree–Fock's levels, and its rate at kT = 3 eV is 39% above theirs."}, "in_ωB97M-V": {"dipole_moment_D": 0.37, "mean_polarisability_Å³": 30.2}, "atoms_in_ωB97X-D3(BJ)_Å": "Ga 0.000 0.000 0.000; C -2.755 -0.207 -1.709; C -2.867 0.301 -0.275; N -1.611 0.852 0.204; C -1.724 1.927 1.175; C -2.204 1.481 2.558; H -2.470 0.614 -2.385; H -3.709 -0.633 -2.057; H -1.989 -0.994 -1.790; H -3.633 1.099 -0.237; H -3.253 -0.515 0.371; H -0.739 2.413 1.280; H -2.411 2.705 0.785; H -2.297 2.338 3.245; H -1.495 0.762 3.001; H -3.189 0.989 2.498; C 0.854 2.823 -1.327; C 1.707 2.359 -0.152; N 1.576 0.934 0.098; C 2.697 0.330 0.800; C 2.834 0.769 2.260; H 0.984 3.901 -1.507; H 1.139 2.280 -2.243; H -0.215 2.636 -1.142; H 1.461 2.972 0.741; H 2.771 2.574 -0.375; H 2.580 -0.766 0.768; H 3.638 0.560 0.261; H 1.922 0.515 2.825; H 2.988 1.856 2.341; H 3.689 0.271 2.746; C 0.592 -2.557 -2.632; C 1.161 -2.290 -1.236; N 0.185 -1.805 -0.275; C -0.815 -2.772 0.145; C -1.295 -2.511 1.569; H 0.186 -1.630 -3.070; H -0.223 -3.298 -2.597; H 1.369 -2.944 -3.311; H 1.628 -3.218 -0.851; H 1.970 -1.546 -1.318; H -1.693 -2.806 -0.534; H -0.364 -3.781 0.100; H -2.062 -3.241 1.873; H -0.452 -2.573 2.275; H -1.739 -1.506 1.660", "run_times": ["ωB97X-D3(BJ) relaxations of a neutral species, with its vibrations, and its single points in four functionals and with spin–orbit coupling, and its ions at that structure, its Hartree–Fock orbitals and its dipole in small fields, in PySCF (46 atoms): 3,476 s on 32 vCPUs (AMD EPYC).", "ωB97X-D3(BJ) single points of a neutral and its cation, with the neutral's Hartree–Fock orbitals and G0W0 levels, in PySCF (46 atoms): 1,804 s on 32 vCPUs (Intel Xeon)."]}